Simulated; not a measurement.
{"formula": "Pd5In2Al", "space_group": "Pbam", "property": "relaxed structure and formation energy", "method": {"name": "r²SCAN", "program": "dft", "known_error": "On alloys and other crystals with few anions or none in our tests, it missed measured formation enthalpies by 0.05 eV per atom and volumes by 1.5% on average. Its competing phases and elements may have used any of our builds. Put on one zero, their energies agreed within 0.13 meV per atom in nine of ten, but about one magnetic run in fifty ended in another state."}, "notes": ["A learned potential took the relaxation's first steps, and DFT finished it. No distortion of lower symmetry was looked for, except any that an order of spins or orbitals brings, so the crystal may be unstable against one.", "The hull is built from a list of measured and predicted phases of these elements, in the same method. Most of those were relaxed by a learned potential and then loosely by DFT, which in a few left the potential's cell as it was.", "In our tests the cohesive energies of 22 transition metals missed by 0.4 eV per atom on average, and a compound carries its elements' errors in proportion.", "The states at the Fermi level are averaged over about 0.1 eV.", "A label such as Pd1 counts that element's sites, in the structure's order.", "The formation energy is relative to fcc Pd (ferromagnetic in r²SCAN, unlike the real metal; the moments lower that metal by about 10 meV per Pd atom), tetragonal In and fcc Al.", "Our list of phases has no other structure of this formula, so none was compared."], "values": {"formation_energy_eV_per_atom": -0.673, "energy_above_hull_meV_per_atom": 4, "cohesive_energy_eV_per_atom": 4.28, "band_gap_eV": 0.0, "states_at_fermi_level_per_eV_per_atom": 0.35, "unenhanced_sommerfeld_coefficient_mJ_per_K2_per_mol_of_atoms": 0.82, "density_g_per_cm3": 10.28, "volume_Å3_per_atom": 15.92, "magnetic_order": "none", "dimensions_of_bonding": 3, "is_polar": false, "nearest_neighbours_Å": {"Pd–Al": 2.56, "Pd–In": 2.74}, "neighbours": {"Pd1": "2 Al at 2.78 Å, 4 In at 2.78 Å and 6 Pd (2 at 2.93 and 4 at 2.95 Å) [cuboctahedron]", "Pd2": "1 Al at 2.58 Å, 4 In (2 at 2.74 and 2 at 2.81 Å) and 7 Pd at 2.80 to 3.11 Å", "Pd3": "2 Al at 2.56 Å, 4 In at 2.75 to 2.90 Å and 7 Pd (2 at 2.91, 3 at 2.95 and 2 at 3.11 Å)", "In": "10 Pd at 2.74 to 2.90 Å", "Al": "8 Pd (4 at 2.56, 2 at 2.58 and 2 at 2.78 Å) [cube]"}, "shortest_distances_of_other_pairs_Å": {"In–Al": 3.21, "In–In": 3.61}, "lowest_mixture_of_other_formulas": [{"formula": "Pd13In9", "space_group": "P-3m1", "share_of_atoms": 0.458, "formation_energy_eV_per_atom": -0.588, "structure_is_by_analogy": true}, {"formula": "Pd2Al", "space_group": "Pnma", "share_of_atoms": 0.375, "formation_energy_eV_per_atom": -0.828, "structure_is_from": "the Materials Project"}, {"formula": "Pd5In3", "space_group": "Pbam", "share_of_atoms": 0.167, "formation_energy_eV_per_atom": -0.579, "structure_is_from": "the Materials Project"}], "energy_above_that_mixture_meV_per_atom": 4}, "structure": {"cell": {"a": 5.561, "b": 10.924, "c": 4.193}, "sites": [["Pd", "2a", 0, 0, 0], ["Pd", "4g", 0.0689, 0.2662, 0], ["Pd", "4h", 0.1806, 0.5991, 0.5], ["In", "4h", 0.1672, 0.8554, 0.5], ["Al", "2c", 0, 0.5, 0]], "relaxed_in": "r²SCAN", "before_relaxation": {"source": "a calculated one from the Alexandria database", "space_group": "Pbam", "cell": {"a": 5.624, "b": 11.071, "c": 4.214}, "sites": [["Pd", "2a", 0, 0, 0], ["Pd", "4g", 0.0684, 0.2663, 0], ["Pd", "4h", 0.1804, 0.599, 0.5], ["In", "4h", 0.167, 0.8553, 0.5], ["Al", "2c", 0, 0.5, 0]]}}, "notes_on_the_results": {"notes": ["The relaxed crystal is itself among the listed phases, one from Alexandria.", "No lower state came from starting with parallel spins."]}, "run_times": {"relaxation_and_ground_state": ["The learned potential PET-MAD, first guess at the structure, which DFT may not use (16 atoms): 13 s on 4 vCPUs (AMD EPYC).", "r²SCAN single point, 2 runs (16 atoms): 19 s (140 k-points, light settings) and 30 s (40 k-points, spin-polarised) on 4 vCPUs.", "r²SCAN single point, 3 runs (16 atoms): from 10 s (140 k-points, spin-polarised, light settings) to 16 s (378 k-points) on 16 vCPUs (AMD EPYC), summing to 37 s.", "r²SCAN relaxation (16 atoms, 168 k-points, 4 steps): 14 s on 16 vCPUs (AMD EPYC).", "r²SCAN single point with band energies (16 atoms, 180 k-points, bands at 170 k-points): 23 s on 16 vCPUs (AMD EPYC).", "Together these used 24 vCPU-minutes."]}}